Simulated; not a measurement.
{"formula": "Na3AsSe3", "space_group": "P2_13", "property": "orbital make-up of the electronic states", "method": {"name": "r²SCAN+rVV10, with Löwdin's projections of the states", "program": "our DFT code", "known_error": "In our tests on 61 crystals, our DFT code and VASP agreed within 0.05 eV on a centre and 1 point on a share nine times in ten, but another choice of orbitals often changes a share by 10 to 60% of itself, and typically moves a centre by 0.1 eV, or by 0.3 for an early metal's d and 0.7 for a metal's p."}, "notes": ["Our DFT code projects the states on free atoms' orbitals, made orthogonal by Löwdin's method, and our own script averages over energy, so counts and shares are approximate.", "A shell's centre is the mean energy of the middle 80% of its filled states, over all its element's atoms, and its marks are the means around their 10% and 90% points. Its count includes its share of the bonds, so a formally empty shell has one too.", "Energies are from the valence-band top, and states are counted down to −17 eV. A shell may have gaps between its marks, so its centre is a mean and needn't be a level. Weight in a distant band can pull a mark far out, and the centre too.", "The shares of the highest filled and the lowest empty state are means over any states that are degenerate with them. Those within 0.3 eV can differ, since a flatter band nearby can outweigh that state.", "The rest of the states lies in shells that aren't named, such as most elements' outer s, or in no orbital, as between the atoms. Most metals' empty p shells aren't projected on, so their neighbours' counts and shares take in part of that weight.", "These states are calculated without spin–orbit coupling, which would split Se 4p.", "The remaining notes are on the crystal's structure and ground state.", "The gap in r²SCAN+rVV10 is typically 20 to 30% too narrow, by our tests."], "values": {"filled_shells": {"As 4s": {"electrons_per_atom": 1.8, "centre_eV": -10.2, "lower_mark_eV": -13.7, "upper_mark_eV": -3.4}, "As 4p": {"electrons_per_atom": 2.9, "centre_eV": null, "lower_mark_eV": null, "upper_mark_eV": -1.0}, "Se 4p": {"electrons_per_atom": 4.9, "centre_eV": -1.51, "lower_mark_eV": -3.8, "upper_mark_eV": -0.2}}, "shares_within_0.3_eV_of_the_valence_band_top_percent": {"Se 4p": 85, "As 4p": 8, "As 4s": 4, "the rest": 3}, "shares_within_0.3_eV_of_the_conduction_band_bottom_percent": {"Se 4p": 38, "As 4p": 36, "As 4s": 7, "the rest": 19}, "shares_of_the_highest_filled_state_percent": {"Se 4p": 79, "As 4p": 13, "As 4s": 5, "the rest": 2}, "shares_of_the_lowest_empty_state_percent": {"As 4p": 38, "Se 4p": 33, "As 4s": 6, "the rest": 24}}, "structure": {"cell": {"a": 8.814}, "sites": [["Na", "4a", 0.0829, 0.0829, 0.0829], ["Na", "4a", 0.3142, 0.3142, 0.3142], ["Na", "4a", 0.8231, 0.8231, 0.8231], ["As", "4a", 0.5294, 0.5294, 0.5294], ["Se", "12b", -0.0006, 0.2294, 0.3884]], "relaxed_in": "r²SCAN+rVV10", "starting_structure": "a calculated one from the Materials Project"}, "ground_state": {"method": "r²SCAN+rVV10", "program": "our DFT code", "energy_above_hull_meV_per_atom": 0, "magnetic_order": "none"}, "notes_on_the_results": {"notes": ["Part of As 4p lies far down, among the s bands, which pull its lower mark down to −10.2 eV, and can pull its centre too, which comes out at −3.68 eV, so neither is given as a value."]}, "run_times": {"this_property": ["Our DFT code, r²SCAN+rVV10 single point with density of states (28 atoms, 3×3×3 k-mesh, 7×7×7 k-mesh for the density of states): 66 s on 16 vCPUs (AMD EPYC)."]}}